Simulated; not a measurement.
{"formula": "SrSc2Se4", "space_group": "Cmcm", "property": "band gap", "method": {"name": "HSE06, without phonons or spin–orbit coupling, but for the values that name the coupling", "program": "dft", "known_error": "In our tests on 150 semiconductors to which it gave 1 to 4 eV, HSE06 missed the measured gap by 0.3 eV on average, and was up to about 1 eV too narrow in ionic ones."}, "notes": ["HSE06's band edges were sought on its k-mesh, at points where the ground state's bands lie at or near their edges, and where its own levels pointed to a narrower gap. So a place that symmetry doesn't fix is usually taken from those bands, and is only rough.", "In our tests on 16 gaps under 4 eV, HSE06 with the coupling was 0.2 eV narrower than measured on average, and it can be 1 eV narrower in an ionic crystal.", "Coordinates of k are in the reciprocal axes of the conventional cell."], "caution": "The crystal's structure or ground state is in some doubt; see the notes after the results.", "values": {"band_gap_eV": 1.35, "gap_type": "indirect", "valence_top_at": "Γ", "conduction_bottom_at": "zone-boundary point k = (0, 1, 0)", "least_direct_gap_eV": 1.85, "least_direct_gap_at": "near k = (0, 0.67, 0)", "band_gap_with_spin_orbit_eV": 1.26}, "structure": {"cell": {"a": 3.958, "b": 12.882, "c": 13.45}, "sites": [["Sr", "4c", 0, 0.1108, 0.25], ["Sc", "8f", 0, 0.3652, 0.067], ["Se", "4a", 0, 0, 0], ["Se", "4c", 0, 0.4346, 0.25], ["Se", "8f", 0, 0.2689, 0.6115]], "relaxed_in": "r²SCAN+rVV10", "starting_structure": "a calculated one from the Alexandria database"}, "ground_state": {"method": "r²SCAN+rVV10", "program": "dft", "energy_above_hull_meV_per_atom": 29, "band_gap_eV": 0.85, "magnetic_order": "none"}, "notes_on_the_results": {"notes": ["The gap with spin–orbit coupling is HSE06's, less the 0.09 eV that the coupling takes from the gap in r²SCAN on this structure.", "The remaining notes are on the crystal's structure and ground state.", "The crystal lies 29 meV per atom above another structure of this formula, one built by analogy with a form of SrLu₂Se₄, in space group Pnma."]}, "run_times": {"this_property": ["HSE06 single point with band energies (14 atoms, 54 k-points, bands at 3 k-points): 29 s on 16 vCPUs (AMD EPYC).", "r²SCAN single point, 2 runs (14 atoms): 10 s (24 k-points) and 24 s (180 k-points) on 4 vCPUs (AMD EPYC).", "r²SCAN single point with band energies (14 atoms, 80 k-points, bands at 84 k-points): 13 s on 16 vCPUs (AMD EPYC).", "r²SCAN single point with band energies (14 atoms, 80 k-points, bands at 22 k-points): 21 s on 4 vCPUs (AMD EPYC).", "r²SCAN+SOC single point with band energies (14 atoms, 48 k-points, with a search for the band edges over many further k-points): 15 s on 16 vCPUs (AMD EPYC).", "Together these used 19 vCPU-minutes.", "Of these, the runs added for a study of the band edges with spin–orbit coupling (methods run: r²SCAN, r²SCAN+SOC) used 11 vCPU-minutes.", "A calculation may also rest on runs that weren't added for it."]}}